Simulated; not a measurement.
{"title": "C(CH₃)₃* → H* + CH₂C(CH₃)₂(g), at two bonded surface atoms (Al–C(CH₃)₃ and bare Sb) on AlSb(110)", "sort": "β-hydride elimination", "process": "epitaxy on AlSb from the vapour, or its doping, pretreatment or contamination", "equation": "C(CH₃)₃* → H* + CH₂C(CH₃)₂(g)", "surface": "AlSb(110): unreconstructed, and the face of cleavage rather than the usual one of growth. It is clean but for the reacting site. The site is two bonded surface atoms (Al and Sb), of which the first bears C(CH₃)₃ and the second nothing. In the equation, * marks a group on the surface.", "series": [{"series": "β-hydride elimination, as the crystal changes (reaction: C(CH₃)₃* → H* + CH₂C(CH₃)₂(g); face: (110); cover of the other sites: none; site: two bonded surface atoms; other atom's group: nothing)", "what_changes": "the crystal", "here": "AlSb, at two bonded surface atoms (Al–C(CH₃)₃ and bare Sb)"}, {"series": "β-hydride elimination, as the reaction changes (crystal: AlSb; face: (110); cover of the other sites: none; site: two bonded surface atoms; other atom's group: nothing)", "what_changes": "the reaction", "here": "C(CH₃)₃* → H* + CH₂C(CH₃)₂(g), at two bonded surface atoms (Al–C(CH₃)₃ and bare Sb)"}], "method": {"slab": "The slab has 5 atomic layers, and was built at the bulk's r²SCAN+rVV10 lattice constants. Its lowest layer is held, as is the underside's ending of H. The top's reconstruction and cover were chosen, and weren't tested against others. For this record DFT relaxed all but the 24 held atoms of the slab's 85 (Al₃₀Sb₃₀C₄H₂₁), in a periodic cell of 13.06 by 12.32 Å at 90° (1.61 nm²) that is 27.5 Å high.", "dft": "Plane-wave PAW DFT in our DFT code, with a cutoff of 510 eV (around which the plane waves fade out), a 2×2 mesh of k-points shifted from Γ by 0.5 and 0.5 of a step, Gaussian smearing of 0.02 eV and a dipole correction. Each gas is one molecule in a box, at the same cutoff. Structures were converged on r²SCAN+rVV10's own forces, to 0.03 eV/Å unless a doubt says otherwise, by our optimiser, in which a learned potential only chooses the next point. Each energy is then a single point with a search for lower electronic states, magnetic ones included. The values in HSE06-D3(BJ), rev-vdW-DF2 and RPBE are such single points on r²SCAN+rVV10's structures, and not those methods' own minima or saddles. RPBE has no dispersion term, so can put a state that dispersion binds, as it does a large adsorbed molecule, far too high.", "search": "Paths were searched with the potential PET-MAD (PET-MAD-S 1.6, learned from r²SCAN without spin), with D3(BJ) added. From 12 choices of reacting atoms it relaxed 102 poses with the bonds half made, tried to climb from 15 of them to saddles, and drove the bonds from 10 other starts, and found 16 paths, repeats included. The choices were of these sorts: the group's β H atom goes to the Al atom that bore the alkyl; the group's β H atom goes to a surface Sb atom that is bonded to its site; the group's β H atom goes to a surface Al atom that is two bonds from its site. 3 of the lowest paths were then tried in DFT. The record gives one that runs downhill from the gas if there is one, and otherwise the lowest, preferring those without side reactions. Each saddle has a negative curvature in DFT, and was followed down on both sides. A lower path, or another reaction altogether, may exist.", "zero_point_terms": "They are harmonic, from the vibrations of 19 atoms at and around the reacting bonds, with all the others held. Each is for r²SCAN+rVV10's own states, and needn't suit a method whose value is between others.", "warnings": "The optimiser's points go through the program's interface for dynamics, which can warn of a trajectory's energy whenever the search jumps to an unrelated structure. A real change of electronic state at a given structure shows against its single point, and is then listed as a doubt."}, "known_errors": ["Too few measurements were found to check this sort of step. Against 2 barriers to ethylene's leaving from ethyl groups on Si(001), with and without Ge, with zero-point terms added and the lowest of our mechanisms for each, r²SCAN+rVV10 was off by 0.06 eV on average (3% of their mean size), and too high in 1. On the same structures the error was 0.17 eV (9%) in HSE06-D3(BJ), 0.16 eV (8%) in rev-vdW-DF2, 0.59 eV (31%) in RPBE. Both references rest on desorption peaks with an assumed prefactor, and are uncertain by about 15%.", "In 94 random steps of this kind, a second search with two to four times the tries found a path more than 0.1 eV lower, or one with no barrier, in 6, where barriers averaged 1.0 eV. Six slower ones hadn't ended, and neither search can find a mechanism that wasn't among its routes.", "On our structures, mostly of non-metals, VASP's single points repeated 133 of r²SCAN+rVV10's barriers to 0.008 eV on average (1% of their mean size), and 159 reaction energies to 0.012 eV (1%). A finer k-mesh moved such values by under 0.01 eV on average (under 1%), and by 0.17 eV at most.", "Energies are electronic ones, extrapolated to no smearing, with no zero-point, thermal or entropy terms and no spin–orbit coupling. They hold for this slab and coverage, and the slab's size wasn't varied for this case."], "doubts": ["Some of these results are doubtful; see the notes after them."], "reacting_bonds": {"site_and_mechanism": "the group's β H atom goes to a surface Sb atom that is bonded to its site", "bonds_to_form": ["H84–Sb4"], "bonds_to_break": ["C82–H84"], "bonds_free_to_break_or_stay": ["Al8–C82", "Al8–C73"]}, "outcome": "One saddle was found on the path.", "values": [{"quantity": "barrier", "definition": "The energy of the saddle less that of the surface before the step.", "eV": null}, {"quantity": "reverse barrier", "definition": "The energy of the saddle less that of the path's end.", "eV": null}, {"quantity": "reaction energy", "definition": "The energy of the products apart less that of the surface before the step. It's negative where the step releases energy. The surface after was relaxed from this path's end, and may not be in its lowest form.", "eV": {"r²SCAN+rVV10": 1.65, "HSE06-D3(BJ)": 1.8, "rev-vdW-DF2": 1.54, "RPBE": 0.8}, "agreement": "The slab's 3 methods with dispersion agree on the sign, and span 0.26 eV, or 16% of r²SCAN+rVV10's value. RPBE, without dispersion, has the same sign as r²SCAN+rVV10.", "zero_point_term_to_add_eV": {"r²SCAN+rVV10": -0.17}}, {"quantity": "reaction energy to the lowest product found", "definition": "The same equation's energy, to the lowest product of a separate search over sites and conformers, which a learned potential proposed and DFT relaxed. No path to that product was calculated. This case's series take this value. Its route or site, before it relaxed: the group's β H atom goes to the Al atom that bore the alkyl. In it Al8 is bonded to H76, Sb5, Sb20 and Sb4; H76 is bonded to Al8.", "eV": {"r²SCAN+rVV10": 1.17, "HSE06-D3(BJ)": 1.34, "rev-vdW-DF2": 1.06, "RPBE": 0.32}, "agreement": "The slab's 3 methods with dispersion agree on the sign, and span 0.28 eV, or 24% of r²SCAN+rVV10's value. RPBE, without dispersion, has the same sign as r²SCAN+rVV10."}, {"quantity": "reaction energy before anything leaves", "definition": "The energy of the path's end less that of the surface before the step.", "eV": {"r²SCAN+rVV10": 1.3, "HSE06-D3(BJ)": 1.34, "rev-vdW-DF2": 1.31, "RPBE": 1.3}, "agreement": "The slab's 3 methods with dispersion agree on the sign, and span 0.04 eV, or 3% of r²SCAN+rVV10's value. RPBE, without dispersion, has the same sign as r²SCAN+rVV10.", "zero_point_term_to_add_eV": {"r²SCAN+rVV10": -0.18}}, {"quantity": "desorption energy of what leaves", "definition": "The energy of the products apart less that of the path's end. It includes the surface's relaxation afterwards, and no barrier to it was searched for.", "eV": {"r²SCAN+rVV10": 0.36, "HSE06-D3(BJ)": 0.46, "rev-vdW-DF2": 0.23, "RPBE": -0.5}, "agreement": "The slab's 3 methods with dispersion agree on the sign, and span 0.23 eV, or 64% of r²SCAN+rVV10's value. RPBE, without dispersion, has the opposite sign to r²SCAN+rVV10.", "zero_point_term_to_add_eV": {"r²SCAN+rVV10": 0.01}}], "notes": ["No rate is given, since the barrier or the vibrations that were calculated don't support one."], "states": {"about": "All of these are r²SCAN+rVV10's, unless a key names another method. An atom's number is its place in the cell, and a bonded neighbour is any atom within about 1.3 times the sum of the covalent radii, which at a saddle can be a mere contact. Energies count from the surface before the step, with any arriving gas far away. An imaginary wavenumber is from DFT's curvature along a direction that the optimiser's model gave, so its size is a lower limit. Stiff vibrations are the harmonic ones above 1300 cm⁻¹, of the atoms around the reacting bonds alone. Atoms' moments are Hirshfeld's. A slab's gap and edges are those of the whole thin slab at its k-points, surface states and underside included, so they aren't the material's own. Those points omit Γ, so they can overstate even the slab's gap, and serve only to compare states. Where a molecule has no bound empty level, its LUMO is a state of its box. The dipole is the whole cell's, and is positive where its positive end is on top.", "in_order": [{"state": "the surface before the step", "is": "a minimum", "energy_eV": 0.0, "lengths_Å": {"H84–Sb4": 5.56, "C82–H84": 1.09, "Al8–C82": 2.95, "Al8–C73": 2.01}, "bonded_neighbours_Å": {"Sb4": "Al7 2.60, Al16 2.63, Al8 2.66", "Al8": "C73 2.01, Sb4 2.66, Sb5 2.76, Sb20 2.76", "C73": "C82 1.52, C74 1.53, C78 1.53, Al8 2.01", "C82": "H85 1.09, H84 1.09, H83 1.10, C73 1.52", "H84": "C82 1.09"}, "bader_charges_e": {"Sb4": -1.63, "Al8": 1.94, "C73": -0.59, "C82": 0.03, "H84": -0.03}, "moments_muB": {"cell": 1.0, "Sb5": 0.61}, "gap_eV": {"r²SCAN+rVV10": 0.64, "HSE06-D3(BJ)": 0.97}, "band_edges_from_the_vacuum_eV": {"r²SCAN+rVV10": {"highest_filled": -5.24, "lowest_empty": -4.6}, "HSE06-D3(BJ)": {"highest_filled": -5.41, "lowest_empty": -4.43}}, "dipole_e_Å": 0.18}, {"state": "the path's start", "is": "a minimum", "energy_eV": 0.0, "lengths_Å": {"H84–Sb4": 3.19, "C82–H84": 1.09, "Al8–C82": 2.87, "Al8–C73": 2.01}}, {"state": "the saddle", "is": "a saddle", "energy_eV": 1.79, "lengths_Å": {"H84–Sb4": 1.78, "C82–H84": 1.92, "Al8–C82": 2.85, "Al8–C73": 2.08}, "angles_deg": {"C82–H84–Sb4": 129}, "imaginary_wavenumber_per_cm": 766, "bonded_neighbours_Å": {"Sb4": "H84 1.78, Al7 2.64, Al16 2.65, Al8 2.69", "Al8": "C73 2.08, Sb5 2.68, Sb4 2.69, Sb20 2.71", "C73": "C82 1.46, C78 1.52, C74 1.54, Al8 2.08", "C82": "H85 1.09, H83 1.09, C73 1.46", "H84": "Sb4 1.78"}, "bader_charges_e": {"Sb4": -1.15, "Al8": 1.92, "C73": -0.51, "C82": -0.11, "H84": -0.18}, "moments_muB": {"cell": 1.0, "C82": 0.45, "Sb4": 0.16}, "gap_eV": {"r²SCAN+rVV10": 0.87, "HSE06-D3(BJ)": 1.22}, "dipole_e_Å": 0.34}, {"state": "the path's end", "is": "a minimum", "energy_eV": 1.3, "lengths_Å": {"H84–Sb4": 1.7, "C82–H84": 3.44, "Al8–C82": 2.52, "Al8–C73": 2.08}, "bonded_neighbours_Å": {"Sb4": "H84 1.70, Al7 2.66, Al16 2.69, Al8 2.76", "Al8": "C73 2.08, C82 2.52, Sb5 2.66, Sb4 2.76, Sb20 2.80", "C73": "C82 1.44, C78 1.52, C74 1.52, Al8 2.08", "C82": "H85 1.08, H83 1.08, C73 1.44, Al8 2.52", "H84": "Sb4 1.70"}, "bader_charges_e": {"Sb4": -0.96, "Al8": 1.86, "C73": -0.49, "C82": -0.19, "H84": -0.28}, "moments_muB": {"cell": 1.0, "C82": 0.45, "Al8": 0.13}, "gap_eV": {"r²SCAN+rVV10": 0.5, "HSE06-D3(BJ)": 0.86}, "dipole_e_Å": 0.3}, {"state": "the surface after the step", "is": "a minimum", "lengths_Å": {"H84–Sb4": 1.7}, "stiff_vibrations_per_cm": [1942], "bonded_neighbours_Å": {"Sb4": "H84 1.70, Al7 2.65, Al16 2.70, Al8 2.75", "Al8": "Sb5 2.68, Sb20 2.68, Sb4 2.75", "H84": "Sb4 1.70"}, "bader_charges_e": {"Sb4": -0.96, "Al8": 1.23, "H84": -0.28}, "moments_muB": {"cell": 1.0, "Al8": 0.55}, "gap_eV": {"r²SCAN+rVV10": 0.64, "HSE06-D3(BJ)": 0.87}, "band_edges_from_the_vacuum_eV": {"r²SCAN+rVV10": {"highest_filled": -4.45, "lowest_empty": -3.81}, "HSE06-D3(BJ)": {"highest_filled": -4.52, "lowest_empty": -3.65}}, "dipole_e_Å": 0.18}, {"state": "the leaving gas", "is": "a molecule of C₄H₈", "bonded_neighbours_Å": {"C73": "C82 1.33, C74 1.50, C78 1.50", "C82": "H83 1.08, H85 1.08, C73 1.33"}, "bader_charges_e": {"C73": -0.01, "C82": -0.05}, "homo_lumo_gap_eV": {"r²SCAN+rVV10": 5.79, "HSE06-D3(BJ)": 6.18}}]}, "structures": {"about": "Positions in Å of the reacting groups and the atoms that hold them, with the vacuum along +z. The slab is periodic in its plane, so two bonded atoms may be printed a cell apart. The minima and saddles are r²SCAN+rVV10's.", "the path's start": "Sb4 2.26 4.68 15.92; Sb5 6.63 4.17 16.34; Al7 -0.14 5.67 15.55; Al8 4.66 5.97 16.36; Al16 2.19 3.00 13.87; Sb20 4.35 7.53 14.11; C73 4.59 6.68 18.24; C74 6.00 7.11 18.68; H75 6.40 7.92 18.05; H76 5.96 7.49 19.71; H77 6.71 6.28 18.66; C78 3.64 7.85 18.39; H79 3.56 8.16 19.44; H80 3.98 8.73 17.83; H81 2.63 7.62 18.04; C82 4.14 5.54 19.15; H83 4.18 5.86 20.20; H84 3.11 5.23 18.95; H85 4.77 4.65 19.07", "the saddle": "Sb4 2.22 4.62 15.87; Sb5 6.55 4.23 16.32; Al7 -0.18 5.69 15.57; Al8 4.52 5.97 16.22; Al16 2.18 2.89 13.87; Sb20 4.40 7.62 14.07; C73 4.21 6.43 18.22; C74 5.58 6.80 18.80; H75 6.05 7.61 18.23; H76 5.47 7.14 19.83; H77 6.27 5.95 18.81; C78 3.25 7.61 18.34; H79 3.04 7.83 19.39; H80 3.68 8.51 17.89; H81 2.29 7.42 17.85; C82 3.67 5.21 18.82; H83 2.72 5.23 19.34; H84 2.61 4.22 17.56; H85 4.33 4.39 19.07", "the path's end": "Sb4 2.24 4.62 15.98; Sb5 6.62 4.14 16.36; Al7 -0.17 5.68 15.56; Al8 4.64 5.92 16.41; Al16 2.20 2.99 13.84; Sb20 4.37 7.52 14.12; C73 4.64 6.72 18.32; C74 6.06 7.09 18.72; H75 6.46 7.90 18.10; H76 6.06 7.45 19.76; H77 6.74 6.24 18.68; C78 3.68 7.89 18.44; H79 3.58 8.19 19.49; H80 4.04 8.75 17.87; H81 2.68 7.65 18.07; C82 4.17 5.47 18.84; H83 3.11 5.29 18.99; H84 1.91 3.47 17.19; H85 4.85 4.69 19.14"}, "notes_on_the_results": {"doubts": ["Another proposed path, which might be lower, came to nothing in DFT. The path has a hump, at which no saddle was found."]}, "run_times": ["relaxations with the learned potential PET-MAD and D3(BJ) (85 atoms): 26 s on 8 vCPUs (AMD EPYC).", "search for the step's paths with the learned potential PET-MAD and D3(BJ) (85 atoms): 1,037 s on 16 vCPUs (AMD EPYC).", "r²SCAN+rVV10 relaxation in our DFT code, with the learned potential PET-MAD choosing the steps, 3 runs (73 to 85 atoms): 757 to 1,531 s each on 16 vCPUs (Intel Xeon).", "r²SCAN+rVV10 single point in our DFT code, with a search for lower electronic states, 6 runs (73 to 85 atoms): 158 to 810 s each on 16 vCPUs (AMD EPYC, Intel Xeon, Intel Xeon Platinum 8259CL).", "r²SCAN+rVV10 search for saddles and their ends in our DFT code, with the learned potential PET-MAD choosing the steps (85 atoms): 15,632 s on 16 vCPUs (AMD EPYC).", "search for the lowest product with the learned potential PET-MAD and D3(BJ) (85 atoms): 175 s on 16 vCPUs (Intel Xeon).", "r²SCAN+rVV10 relaxation of a molecule in our DFT code, with the learned potential PET-MAD choosing the steps (12 atoms): 44 s on 8 vCPUs (Intel Xeon).", "r²SCAN+rVV10 single point of a molecule in our DFT code, with a search for lower electronic states (12 atoms): 68 s on 8 vCPUs (Intel Xeon).", "rev-vdW-DF2 single point in our DFT code, with a search for lower electronic states, 2 runs (73 to 85 atoms): 106 to 280 s each on 16 vCPUs (AMD EPYC, Intel Xeon).", "RPBE single point in our DFT code, with a search for lower electronic states, 2 runs (73 to 85 atoms): 76 to 149 s each on 16 vCPUs (AMD EPYC, Intel Xeon).", "HSE06-D3(BJ) single point in our DFT code, with a search for lower electronic states, 2 runs (73 to 85 atoms): 19 to 28 s each on one H100.", "rev-vdW-DF2 single point of a molecule in our DFT code, with a search for lower electronic states (12 atoms): 15 s on 8 vCPUs (AMD EPYC).", "RPBE single point of a molecule in our DFT code, with a search for lower electronic states (12 atoms): 8 s on 8 vCPUs (AMD EPYC).", "HSE06-D3(BJ) single point of a molecule in our DFT code, with a search for lower electronic states (12 atoms): 17 s on 8 vCPUs (AMD EPYC).", "rev-vdW-DF2 single points on 3 structures in our DFT code, with a search for lower electronic states (85 atoms): 379 s on 16 vCPUs (AMD EPYC).", "RPBE single points on 3 structures in our DFT code, with a search for lower electronic states (85 atoms): 946 s on 16 vCPUs (Intel Xeon).", "HSE06-D3(BJ) single points on 3 structures in our DFT code, with a search for lower electronic states (85 atoms): 74 s on one H100.", "r²SCAN+rVV10 force constants by finite differences in our DFT code, 4 runs (73 to 85 atoms): 1,891 to 5,689 s each on 16 vCPUs (Intel Xeon).", "r²SCAN+rVV10 force constants by finite differences in our DFT code (12 atoms): 160 s on 8 vCPUs (AMD EPYC)."]}